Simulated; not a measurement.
{"material": "amorphous C₉₂H₈ at 2.857 g/cm³", "family": "covalent amorphous films", "design": {"base": "C", "second": "H", "second_percent": 8, "third": null, "third_percent": 0, "fourth": null, "fourth_percent": 0, "packing": 86}, "nominal_atomic_percent": {"C": 92.0, "H": 8.0}, "method": "Learned potentials (NEPs) cooled 6 melts of about 105 atoms (starting temperature 4000 K) at 140 to 560 K/ps, at the design's density. Of several coolings of each, the amorphous one of lowest energy was annealed by the learned potential PET-MAD. The amorphous ones were 5 from NEP89. r²SCAN+rVV10 then relaxed each glass's atoms at 0 K. Springs hindered gas molecules from forming while it was hot, and where there is Si they also hinder any O from bonding to C or H. The density is an input. So fast a quench leaves far more dangling bonds than a real film has, and the composition may really crystallise or unmix. VASP then calculated the cells in r²SCAN+rVV10 at one k-point, without spin. A cell counts as relaxed if no force is over 0.15 eV/Å. A learned potential proposes how the ions follow a strain or a field, and directions in which it slides are pinned. That can leave one cell's modulus a fifth too high. The moduli are Voigt's averages, an upper bound. Neighbours are counted within 0.4 Å of the sum of their covalent radii but not across four-membered rings, and their means are over the atoms other than hydrogen. The mean bond length averages each kind of bond's median, and leaves out bonds to hydrogen. The formation energy is from the elements' crystals and molecules, whose runs had their own cutoff and k-meshes, with no correction. The electrons' responses are plain r²SCAN's. The spectrum is of independent electrons on a finer mesh, with the empty bands raised by HSE06's shift. The index is at 633 nm, from ε∞ in a finite field, with that spectrum's dispersion. A defect's absorption can pull a cell's index below √ε∞.", "check_against_measurements": {"summary": "Against measurements on deposited films, at their measured densities, this method's mean error, and its root-mean-square error in a change, were: Young's modulus 15% high and 31% (9 cases, and 4 with no value); index 31% high and 76% (10 cases, and 7 with no value); dielectric constant κ 4% low and 23% (13 cases, and 1 with no value). Over amorphous materials of all sorts, they were 1% high and 2% for 50 bond lengths, and 1% high and 13% for 53 coordination numbers. The index did no better than predicting no change. No formation energy or thermal conductivity was compared.", "properties": {"Young's modulus": {"bar": "missed, with an error in a change of 31%, against a bar of 22% and 143% for predicting no change", "least_change_taken_as_resolved": "37%"}, "dielectric constant κ": {"bar": "missed, with an error in a change of 23%, against a bar of 15% and 40% for predicting no change", "least_change_taken_as_resolved": "27%"}, "mean bond length": {"bar": "missed, with an error in a change of 2.7% among films, against a bar of 2% and 22% for predicting no change", "least_change_taken_as_resolved": "4%"}, "mean coordination number": {"bar": "missed, with an error in a change of 13% (15% among films), against a bar of 10% and 69% for predicting no change", "least_change_taken_as_resolved": "17%"}}, "failed": {"refractive index": "an error in a change of 76%, against a bar of 3.5% and 18% for predicting no change"}}, "caution": "Some of these results are doubtful; see the notes after them.", "density_g_per_cm3": {"mean": 2.857, "standard_error": 0.0, "cells": 5}, "youngs_modulus_gpa": {"mean": 565.29, "standard_error": 11.308, "cells": 5}, "mean_coordination": {"mean": 3.603, "standard_error": 0.03, "cells": 5}, "mean_bond_length_angstrom": {"mean": 1.518, "standard_error": 0.005, "cells": 5}, "formation_energy_ev_per_atom": {"mean": 0.561, "standard_error": 0.012, "cells": 5}, "pressure_gpa": {"mean": 7.114, "standard_error": 1.003, "cells": 5}, "reuss_lower_bound_on_youngs_modulus_gpa": 541.29, "neighbours": {"C": {"C": {"number": 3.517, "median_distance_angstrom": 1.518}, "H": {"number": 0.087, "median_distance_angstrom": 1.082}}, "H": {"C": {"number": 1.0, "median_distance_angstrom": 1.082}}}, "notes_on_the_results": {"remarks": ["1 of the 6 melts ended with crystallites or stacked layers, and is left out.", "Cell 1 gave no response to a field. Its gap in r²SCAN is under 0.25 eV, which is too narrow for a finite field.", "Cell 3 gave no response to a field. Its ε∞ was very uneven or far too large, as a level in the gap can make it, and is left out.", "Cell 4 gave no response to a field. Its ε∞ was very uneven or far too large, as a level in the gap can make it, and is left out.", "HSE06's highest filled and lowest empty levels at Γ, which may be a defect's, lie 0.63, 0.52, 0.72 eV apart in the cells. It puts the six levels on each side of the gap 0.69 eV further apart, on average, than r²SCAN does."]}, "run_times": ["melt and quenches on learned NEPs in LAMMPS, and an anneal on PET-MAD-S 1.6, 6 runs (103 to 110 atoms): 6,040 to 6,527 s each on 4 vCPUs (AMD EPYC).", "r²SCAN+rVV10 relaxation in VASP, 5 runs (103 to 110 atoms): 605 to 707 s each on 16 vCPUs (AMD EPYC, Intel Xeon).", "r²SCAN response to a field in VASP, with no result: 50 s on 16 vCPUs (AMD EPYC).", "r²SCAN+rVV10 elastic constants in VASP, 5 runs (103 to 110 atoms): 485 to 989 s each on 16 vCPUs (AMD EPYC, Intel Xeon).", "HSE06 levels in VASP, 3 runs (103 to 110 atoms): 46 to 94 s each on 16 vCPUs (Intel Xeon).", "r²SCAN optical spectrum in VASP, 3 runs (103 to 110 atoms): 164 to 353 s each on 16 vCPUs (AMD EPYC, Intel Xeon).", "r²SCAN response to a field in VASP, 2 runs (103 to 110 atoms): 1,271 to 1,622 s each on 16 vCPUs (AMD EPYC).", "r²SCAN+rVV10 force constants in VASP (103 atoms): 457 s on 16 vCPUs (Intel Xeon).", "r²SCAN+rVV10 force constants in VASP, with no result: 314 s on 16 vCPUs (AMD EPYC)."]}